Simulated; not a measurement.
{"formula": "Hf2TiAl3", "space_group": "P6_3/mmc", "property": "orbital make-up of the electronic states", "method": {"name": "r²SCAN, with Löwdin's projections of the states", "program": "our DFT code", "known_error": "In our tests on 61 crystals, our DFT code and VASP agreed within 0.05 eV on a centre and 1 point on a share nine times in ten, but another choice of orbitals often changes a share by 10 to 60% of itself, and typically moves a centre by 0.1 eV, or by 0.3 for an early metal's d and 0.7 for a metal's p."}, "notes": ["Our DFT code projects the states on free atoms' orbitals, made orthogonal by Löwdin's method, and our own script averages over energy, so counts and shares are approximate.", "A shell's centre is the mean energy of the middle 80% of its filled states, over all its element's atoms, and its marks are the means around their 10% and 90% points. Its count includes its share of the bonds, so a formally empty shell has one too.", "Energies are from the Fermi level, and states are counted down to −17 eV. A shell may have gaps between its marks, so its centre is a mean and needn't be a level. Weight in a distant band can pull a mark far out, and the centre too.", "Densities of states are of both spins, and are converged to about 5%, except beside narrow peaks and in dips. Those at the Fermi level are averaged over about 0.1 eV, so beside a steep edge they take in its tail.", "The rest of the states lies in shells that aren't named, such as most elements' outer s, or in no orbital, as between the atoms. Most metals' empty p shells aren't projected on, so their neighbours' counts and shares take in part of that weight.", "These states are calculated without spin–orbit coupling, which would split Hf 5d.", "The remaining notes are on the crystal's structure and ground state.", "r²SCAN can give a metal moments that are too large, or that the real one lacks, and can choose the wrong order."], "values": {"filled_shells": {"Hf 5d": {"electrons_per_atom": 3.0, "centre_eV": -1.68, "lower_mark_eV": -4.7, "upper_mark_eV": -0.3}, "Ti 3d": {"electrons_per_atom": 2.9, "centre_eV": -1.42, "lower_mark_eV": -3.9, "upper_mark_eV": -0.2}, "Al 3p": {"electrons_per_atom": 2.4, "centre_eV": -3.2, "lower_mark_eV": -6.9, "upper_mark_eV": -0.9}}, "states_at_the_fermi_level_per_eV_per_atom": 0.66, "mean_states_per_eV_per_atom_in_ranges_from_the_fermi_level": {"−1.5 to 0 eV": 0.81, "−0.3 to 0 eV": 0.68, "0 to 0.3 eV": 0.85, "0 to 1.5 eV": 0.7}, "shares_at_the_fermi_level_percent": {"Ti 3d": 39, "Hf 5d": 38, "Al 3p": 14, "the rest": 10}, "states_at_the_fermi_level_per_eV_per_atom_of_its_element": {"Hf 5d": 0.74, "Ti 3d": 1.52, "Al 3p": 0.19}}, "structure": {"cell": {"a": 5.353, "c": 8.678}, "sites": [["Hf", "4f", "1/3", "2/3", 0.0523], ["Ti", "2a", 0, 0, 0], ["Al", "6h", 0.8289, 0.6578, 0.25]], "relaxed_in": "r²SCAN", "starting_structure": "a calculated one from the Alexandria database"}, "ground_state": {"method": "r²SCAN", "program": "our DFT code", "energy_above_hull_meV_per_atom": 53, "magnetic_order": "ferromagnetic"}, "notes_on_the_results": {"notes": ["Within 1.5 eV of the Fermi level the density of states, per eV and atom and averaged over about 0.1 eV, is highest (1.14) at −1.25 eV. Within 1.5 eV of the Fermi level it is lowest (0.57) at +1.00 eV."]}, "run_times": {"this_property": ["Our DFT code, r²SCAN single point with density of states (12 atoms, 256 k-points, 1,568-point k-mesh for the density of states, spin-polarised): 42 s on 16 vCPUs (AMD EPYC)."]}}